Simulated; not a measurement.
{"formula": "Sr6RhPd", "space_group": "C2/m", "property": "orbital make-up of the electronic states", "method": {"name": "r²SCAN+rVV10, with Löwdin's projections of the states", "program": "our DFT code", "known_error": "In our tests on 61 crystals, our DFT code and VASP agreed within 0.05 eV on a centre and 1 point on a share nine times in ten, but another choice of orbitals often changes a share by 10 to 60% of itself, and typically moves a centre by 0.1 eV, or by 0.3 for an early metal's d and 0.7 for a metal's p."}, "notes": ["Our DFT code projects the states on free atoms' orbitals, made orthogonal by Löwdin's method, and our own script averages over energy, so counts and shares are approximate.", "A shell's centre is the mean energy of the middle 80% of its filled states, over all its element's atoms, and its marks are the means around their 10% and 90% points. Its count includes its share of the bonds, so a formally empty shell has one too.", "Energies are from the Fermi level, and states are counted down to −12 eV. A shell may have gaps between its marks, so its centre is a mean and needn't be a level. Weight in a distant band can pull a mark far out, and the centre too.", "Densities of states are of both spins, and are converged to about 5%, except beside narrow peaks and in dips. Those at the Fermi level are averaged over about 0.1 eV, so beside a steep edge they take in its tail.", "The rest of the states lies in shells that aren't named, such as most elements' outer s, or in no orbital, as between the atoms. Most metals' empty p shells aren't projected on, so their neighbours' counts and shares take in part of that weight.", "The empty d shell of Sr is projected on for the shares, and not for the counts.", "The d shell of Sr is wide enough to take in part of the neighbours' states, so its weight at the Fermi level can be too high."], "structure": {"cell": {"a": 7.41, "b": 12.726, "c": 7.406, "beta": 107.61}, "sites": [["Sr", "4i", 0.2479, 0, 0.7555], ["Sr", "8j", 0.2423, 0.1584, 0.2452], ["Rh", "2a", 0, 0, 0], ["Pd", "2d", 0, 0.5, 0.5]], "relaxed_in": "r²SCAN+rVV10", "starting_structure": "a calculated one from the Alexandria database"}, "values": {"filled_shells": {"Rh 4d": {"electrons_per_atom": 9.2, "centre_eV": -1.67, "lower_mark_eV": -1.8, "upper_mark_eV": -1.4}, "Pd 4d": {"electrons_per_atom": 9.8, "centre_eV": -2.87, "lower_mark_eV": -2.9, "upper_mark_eV": -2.8}}, "states_at_the_fermi_level_per_eV_per_atom": 0.56, "mean_states_per_eV_per_atom_in_ranges_from_the_fermi_level": {"−1.5 to 0 eV": 0.64, "−0.3 to 0 eV": 0.59, "0 to 0.3 eV": 0.54, "0 to 1.5 eV": 0.94}, "shares_at_the_fermi_level_percent": {"Sr 4d": 73, "Rh 4d": 2, "Pd 4d": 1, "the rest": 24}, "states_at_the_fermi_level_per_eV_per_atom_of_its_element": {"Sr 4d": 0.54, "Rh 4d": 0.11, "Pd 4d": 0.034}}, "ground_state": {"method": "r²SCAN+rVV10", "program": "our DFT code", "energy_above_hull_meV_per_atom": 20, "magnetic_order": "none"}, "notes_on_the_results": {"notes": ["Within 1.5 eV of the Fermi level the density of states, per eV and atom and averaged over about 0.1 eV, is highest (1.61) at the lower end of that range. Within 1.5 eV of the Fermi level it is lowest (0.42) at −1.15 eV."]}, "run_times": {"this_property": ["Our DFT code, r²SCAN+rVV10 single point with density of states, 2 runs (8 atoms, 180 k-points, 1,210-point k-mesh for the density of states): 46 to 57 s each on 16 vCPUs (AMD EPYC).", "Of these, the runs added for the analysis of the shells (methods run: r²SCAN+rVV10) used 12 vCPU-minutes.", "Of these, the runs added for the analysis of the Fermi level (methods run: r²SCAN+rVV10) used 15 vCPU-minutes.", "A calculation may also rest on runs that weren't added for it."]}}